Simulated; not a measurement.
{"formula": "Y(BH4)3", "space_group": "Fm-3c", "property": "large polarons", "method": {"name": "r²SCAN, by Fröhlich's model and Feynman's solution of it, from the band masses, the Born charges and the vibrations at Γ", "program": "dft", "known_error": "In our tests on six simple semiconductors and halides, the electrons' coupling lay within 20% of the value that follows from measurements in five (listed by Devreese, arXiv:cond-mat/0004497) and was half of it in CuCl (whose measured phonon we took from memory), and holes, edges of d or f bands and compounds of Pb, Bi or Po weren't tested."}, "notes": ["Masses are in electron masses, at the polar phonons' energy from each band edge, and α is the Fröhlich coupling. The model leaves out short-range forces, which can trap a carrier whatever its α.", "The remaining notes are on the crystal's structure and ground state.", "The gap in r²SCAN is typically 20 to 30% too narrow, by our tests."], "values": {"electron_frohlich_coupling": 2.77, "electron_polaron_binding_meV": 174, "electron_polaron_mass_m_e": 1.5, "hole_frohlich_coupling": 3.13, "hole_polaron_binding_meV": 198, "hole_polaron_mass_m_e": 2.7, "mean_longitudinal_polar_phonon_meV": 61}, "structure": {"cell": {"a": 10.993}, "sites": [["Y", "8b", 0, 0, 0], ["B", "24c", 0.25, 0, 0], ["H", "96i", 0, 0.0927, 0.1886]], "relaxed_in": "r²SCAN", "starting_structure": "a calculated one from the Open Quantum Materials Database"}, "ground_state": {"method": "r²SCAN", "program": "dft", "energy_above_hull_meV_per_atom": 0, "magnetic_order": "none"}, "notes_on_the_results": {"notes": ["ε∞ is 2.69 and ε₀ is 5.05, and 1/ε∞ − 1/ε₀, as a mean over directions, is 0.173. The longitudinal polar modes that screen most lie between 29 and 154 meV. One mean stands for them only roughly.", "Electrons, at Γ: the conductivity mass is 0.76, and α uses ⟨√m⟩² = 1.0, over 3 bands. Summed over the polar modes, α is 2.77, and with a mean phonon of 61 meV the length √(ħ/2mω) is 7.9 Å. The polaron is bound by 174 meV, and its mass is 1.5. With the band's anisotropy, the coupling is taken to add to the polaron's mass as α = 3.13 would in a round band. The bands' mixing, which is left out, would make the polaron heavier. By direction and band, the masses run from about 0.51 to 10 or more, so one mass stands for them only roughly. At 0.57 Å⁻¹ from this edge the band is still within 0.04 eV of it, where even the heaviest fitted mass would put it 0.12 eV away. So the band is flatter along that way than the model takes it to be, or has another valley there, and these carriers' values are rough.", "Holes, at Γ: the conductivity mass is 1.4, and α uses ⟨√m⟩² = 1.3, over 3 bands. Summed over the polar modes, α is 3.13, and with a mean phonon of 61 meV the length √(ħ/2mω) is 7.0 Å. The polaron is bound by 198 meV, and its mass is 2.7. The bands' mixing, which is left out, would make the polaron heavier. By direction and band, the masses run from about 0.51 to 2.2 or more, so one mass stands for them only roughly."]}, "run_times": {"this_property": ["r²SCAN DFPT Γ-point phonons, permittivity and Born charges with their ground state (32 atoms, 3×3×3 k-mesh, further k-points of its own for the field's response): 15 s on 16 vCPUs (AMD EPYC).", "r²SCAN single point with band energies (32 atoms, 3×3×3 k-mesh, bands at 49 k-points): 7 s on 16 vCPUs (AMD EPYC).", "Together these used 5.9 vCPU-minutes."]}}